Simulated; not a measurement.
{"formula": "Y10IrAl3", "space_group": "P6_3/mmc", "property": "Bader charges", "method": {"name": "r²SCAN, with Bader's analysis of the density", "program": "our DFT code", "known_error": "In our tests on over 100 crystals, our DFT code's and VASP's mean charges of an element differed by 0.01 e in the median, and by about 0.3 e at most, in perchlorates, where our DFT code's match a calculation with all the electrons."}, "notes": ["Sites are numbered by element in the order of the structure's list, and are given only where an element's atoms differ by 0.05 e or more.", "A Bader charge is not an oxidation state: in a salt it's usually smaller, and in an alloy it also counts how the atoms share the space.", "Our own script averages the atoms' charges, and gives any maximum of the density on a bond between two like atoms of a non-metal or metalloid to those atoms.", "Electrons between the atoms, as in an electride, count as an atom's unless the density has a maximum there.", "The values leave out spin–orbit coupling."], "structure": {"cell": {"a": 9.643, "c": 9.621}, "sites": [["Y", "2a", 0, 0, 0], ["Y", "6h", 0.541, 0.082, 0.25], ["Y", "12k", 0.2074, 0.4148, 0.0597], ["Ir", "2c", "1/3", "2/3", 0.25], ["Al", "6h", 0.8871, 0.7742, 0.25]], "relaxed_in": "r²SCAN", "starting_structure": "a calculated one from the Materials Cloud three-dimensional crystals database, as copied in the data set Massive Atomic Diversity"}, "values": {"mean_charges_e": {"Y": 1.01, "Ir": -3.26, "Al": -1.97}, "charges_of_unlike_sites_e": {"Y1": 1.08, "Y2": 0.68, "Y3": 1.16}, "mean_basin_volumes_Å3": {"Y": 22.9, "Ir": 38.7, "Al": 37.0}, "electrons_outside_the_atoms_per_formula_unit": 0.88}, "ground_state": {"method": "r²SCAN", "program": "our DFT code", "energy_above_hull_meV_per_atom": 8, "magnetic_order": "none"}, "notes_on_the_results": {"notes": ["The density has maxima away from the nuclei, whose 0.88 electrons per formula unit belong to no atom.", "The basins leave out 2% of the cell, where the density is under 0.001 electrons per bohr³ or belongs to no atom."]}, "run_times": {"this_property": ["Our DFT code, r²SCAN single point with Bader charges (28 atoms, 5×5×5 k-mesh): 21 s on 16 vCPUs (AMD EPYC)."]}}